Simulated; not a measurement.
{"material": "amorphous SiO₂/largely crystalline HfO₂ with an oxide layer of 50% Ge and 50% Lu, at 10.9×10¹⁴ cations/cm²", "family": "thinner and thicker dipole layers between amorphous silica and largely crystalline hafnia", "design": {"dopant": "Ge", "codopant": "Lu", "share": 50, "cations": 12}, "added_cations_1e14_per_cm2": {"Ge": 5.44, "Lu": 5.44}, "method": "Learned potentials made this structure. NEP89 quenched the two films, and PET-MAD relaxed them, and then, with every mass set to 25 u, melted the middle of the stack at 5000 K, held it at 3200 K for 4.5 ps, cooled it to 1400 K in 9 ps and then to 100 K, and relaxed it. r²SCAN at 500 eV (PAW, Γ point, dipole correction) then relaxed it for up to 12 steps, towards 0.12 eV/Å. Atoms tagged 0 stayed where the potentials put them, and those tagged 2 moved as one body. The undoped stacks' and crystalline oxides' values were calculated beforehand in the DFT code, with the same PAW files. A threshold shift is the vacuum step of a blank, which is the same stack with a layer of HfO₂, less this stack's. The blank's layer has as many cations as this one. What HSE06 adds to the blank is taken from a blank with eight. No cell was tested for whether bonds still join the silica to the hafnia.", "check_against_measurements": "At this dose the method failed its check. With La, Al and Y, mean shifts from the blank were 0.37 V off, where predicting no shift gives 0.29, though the three came out in the measured order. From the stack with no layer, which wasn't the check's zero, they were 0.20 V off. The measured values were interpolated or scaled from other doses, and the other elements and quantities are unchecked at this one. No measured shift was compared for Ge. No measured shift was compared for Lu.", "limits": "There is no silicon channel, gate metal or fixed charge, and the layer was put at the interface by hand. The potentials have no explicit long-range electrostatics. PET-MAD's energies favour large dipoles more than r²SCAN's do, so it probably exaggerates differences between layers. The slab's free faces can set its gap. The melt's height is fixed by an assumed volume for each oxide, which the added thickness mostly repeats.", "note": "This is one small glass. Its step scatters from glass to glass by 0.6 to 1.2 V, depending on the layer, so only the mean of many is a prediction. A state's shares are as the DFT code divides it among the atoms, and another division would give other shares.", "zero_of_the_shifts": "The blank only adds HfO₂ to HfO₂, which should shift nothing, yet its vacuum step lies 0.41 ± 0.05 V from that of the stack with no layer, for an unknown cause. So the zero of these shifts is unsure by about that much, and those from the blank were mostly more negative than the measured ones. This layer's mean shift is negative from the blank and positive from the stack with no layer, so the calculation doesn't show which way it moves a threshold.", "threshold_shift_of_all_cells_V": {"mean": -0.181, "standard_error": 0.082, "cells": 127, "mean_from_the_stack_with_no_layer": 0.219}, "r2SCAN": {"vacuum_step_hafnia_less_silica_eV": -0.2, "slab_gap_eV": 4.141, "highest_filled_state_shares": {"O": 0.95, "Si": 0.0, "Hf": 0.05, "Lu": 0.0, "Ge": 0.0}, "lowest_empty_state_shares": {"O": 0.66, "Si": 0.08, "Hf": 0.03, "Lu": 0.11, "Ge": 0.12}, "threshold_shift_V": -1.66, "largest_force_left_eV_per_angstrom": 0.119, "dopants": {"Ge": {"effective_coordination_number": 3.96, "oxygen_bond_angstrom": 1.761, "share_of_its_oxygens_on_Si": 0.05, "share_of_its_oxygens_on_Hf": 0.4}, "Lu": {"effective_coordination_number": 4.53, "oxygen_bond_angstrom": 2.168, "share_of_its_oxygens_on_Si": 0.39, "share_of_its_oxygens_on_Hf": 0.3}}, "Si_O_Si_bridges": 44, "oxygens_on_one_Si": 8, "O_O_bonds": 0}, "structure_from_the_learned_potentials": {"cell_angstrom": [10.5, 10.5, 30.0], "elements": "O Si O O O O Si O O O Si O O Si O O Si Si Si O O Si O O O Si Si O Si O O O Si O O Si Si O O Si O Si O Si O O O O Si Si O O Si O O Si O O Si O O O O O O O Si O O O Si O O O Hf O O O O O Hf O O Hf O O Hf O O O Hf O O O Hf O O O Hf O Hf O O O O O O O O O O O Hf O O Hf Hf Hf O O Hf O O Hf Hf Hf Hf Hf Hf Hf O O O Hf Hf Hf O O O O O O Hf O O O Lu Ge Ge O O O Ge O O Lu O O O Ge O O Lu O Lu Lu O Ge O O O Ge O O O O Lu", "tags": "010010001011001101110100101100110100100110001000000100100001011101101111112212221112112212212112212111222112122222112122222121222111111121111212111111111111111111111111111111111", "positions_angstrom": [[7.891, 5.193, 6.23], [9.296, 2.19, 10.475], [6.822, 0.282, 7.96], [1.609, 0.13, 7.91], [1.969, 1.484, 10.206], [0.536, 1.276, 5.789], [8.693, 3.921, 6.894], [8.406, 7.182, 7.931], [3.744, 9.094, 11.822], [0.491, 7.145, 7.824], [8.687, 4.967, 9.905], [7.883, 1.72, 9.763], [2.058, 3.404, 5.28], [9.74, 7.282, 8.87], [9.887, 6.048, 9.886], [6.708, 8.473, 9.843], [4.563, 2.6, 8.169], [2.694, 8.008, 11.293], [2.239, 5.084, 11.334], [7.348, 5.809, 10.244], [5.439, 8.671, 7.663], [10.061, 8.453, 11.523], [3.94, 5.146, 5.141], [1.858, 6.798, 5.551], [2.548, 5.265, 9.716], [4.308, 0.776, 5.84], [5.845, 6.743, 13.748], [1.223, 8.681, 11.707], [6.03, 9.64, 8.814], [7.02, 7.79, 5.757], [2.886, 7.264, 16.775], [3.848, 1.164, 11.869], [7.302, 1.797, 8.226], [9.785, 8.538, 9.908], [4.41, 7.724, 5.396], [0.564, 7.515, 6.227], [6.281, 7.01, 10.501], [9.622, 7.086, 5.599], [4.414, 2.258, 5.091], [3.23, 2.298, 10.899], [9.58, 9.775, 12.318], [1.221, 1.483, 8.713], [6.127, 2.892, 8.266], [3.434, 6.524, 5.877], [8.15, 10.05, 15.14], [3.928, 3.719, 7.214], [5.436, 10.142, 5.483], [4.317, 1.161, 7.432], [8.194, 6.815, 6.351], [3.628, 3.622, 5.625], [8.135, 2.38, 6.942], [2.87, 6.517, 11.914], [0.884, 2.815, 6.209], [3.536, 6.479, 7.487], [10.206, 1.711, 9.174], [1.424, 10.497, 6.288], [8.848, 4.271, 8.455], [2.868, 0.084, 5.552], [5.616, 8.594, 6.046], [8.97, 3.753, 10.894], [0.703, 9.109, 5.97], [6.154, 7.25, 12.138], [0.803, 4.979, 11.983], [5.037, 10.386, 9.876], [10.112, 3.799, 6.121], [4.114, 2.738, 9.669], [3.45, 6.487, 9.094], [1.507, 2.741, 7.726], [4.929, 6.47, 9.783], [9.359, 7.311, 12.405], [4.775, 10.334, 11.508], [2.758, 7.864, 9.673], [4.336, 7.125, 14.222], [6.754, 10.363, 17.283], [10.076, 0.631, 23.379], [8.328, 10.015, 23.092], [10.072, 0.775, 21.261], [6.576, 9.693, 24.904], [8.327, 7.292, 22.9], [8.323, 2.042, 22.893], [9.914, 4.749, 19.639], [6.543, 6.189, 21.126], [2.606, 10.202, 17.15], [4.825, 8.546, 24.481], [10.003, 6.122, 21.257], [7.923, 3.686, 19.646], [1.324, 8.547, 24.485], [1.324, 4.769, 23.095], [4.752, 0.921, 19.216], [4.825, 10.016, 23.09], [8.324, 3.293, 24.479], [4.94, 8.908, 19.079], [8.326, 4.767, 23.093], [0.996, 8.419, 18.886], [8.247, 7.496, 20.759], [3.076, 2.0, 24.848], [3.08, 7.252, 24.857], [2.827, 3.301, 20.742], [6.575, 5.88, 23.384], [3.091, 0.82, 21.228], [10.042, 9.944, 19.485], [8.369, 0.723, 19.383], [4.823, 4.768, 23.094], [6.572, 7.252, 24.852], [6.574, 2.001, 24.847], [3.785, 2.019, 15.953], [6.594, 8.805, 20.999], [4.821, 7.293, 22.897], [3.184, 6.193, 21.27], [4.823, 2.042, 22.893], [10.071, 1.999, 24.852], [1.324, 10.017, 23.092], [3.074, 0.631, 23.378], [1.322, 7.295, 22.902], [1.724, 0.333, 14.481], [8.511, 2.149, 20.774], [8.326, 8.545, 24.483], [3.292, 4.907, 19.604], [3.074, 9.693, 24.905], [1.321, 2.044, 22.895], [4.824, 3.293, 24.479], [10.077, 9.692, 24.908], [10.072, 7.25, 24.861], [1.277, 7.354, 20.706], [10.074, 5.883, 23.387], [1.222, 2.048, 20.764], [1.323, 3.295, 24.481], [6.577, 0.63, 23.377], [3.074, 5.883, 23.386], [6.562, 10.181, 19.425], [10.033, 8.58, 20.961], [10.169, 3.4, 21.202], [6.551, 1.189, 21.138], [6.559, 5.079, 18.949], [4.867, 7.574, 20.71], [4.66, 2.152, 20.803], [6.574, 4.441, 24.906], [2.98, 8.61, 20.662], [1.359, 0.494, 19.456], [5.198, 3.848, 19.933], [4.842, 6.239, 19.126], [10.074, 4.44, 24.909], [3.187, 10.07, 19.245], [3.073, 4.441, 24.908], [6.207, 5.21, 13.928], [8.164, 8.735, 18.941], [7.033, 4.083, 15.419], [3.058, 6.454, 15.258], [10.212, 1.705, 17.437], [5.616, 4.061, 17.114], [6.634, 2.043, 15.069], [8.372, 6.112, 19.304], [9.188, 5.817, 16.607], [2.93, 3.89, 17.965], [1.343, 5.646, 19.567], [7.662, 8.427, 16.64], [7.419, 5.898, 16.978], [2.923, 3.634, 11.734], [6.856, 7.75, 14.598], [3.945, 3.654, 16.604], [10.174, 10.406, 17.43], [9.634, 7.524, 16.414], [1.174, 8.475, 16.786], [10.049, 1.698, 11.787], [0.926, 0.398, 12.549], [7.641, 9.233, 13.238], [10.384, 2.542, 19.01], [7.482, 0.936, 16.049], [8.662, 2.137, 16.702], [3.438, 4.73, 15.303], [6.089, 10.251, 12.374], [2.331, 1.03, 15.978], [9.082, 5.017, 15.025], [10.12, 4.826, 17.62], [1.067, 2.164, 16.456], [1.433, 6.792, 14.623], [10.4, 5.88, 13.563]]}, "structure_after_r2SCAN": {"cell_angstrom": [10.5, 10.5, 30.0], "elements": "O Si O O O O Si O O O Si O O Si O O Si Si Si O O Si O O O Si Si O Si O O O Si O O Si Si O O Si O Si O Si O O O O Si Si O O Si O O Si O O Si O O O O O O O Si O O O Si O O O Hf O O O O O Hf O O Hf O O Hf O O O Hf O O O Hf O O O Hf O Hf O O O O O O O O O O O Hf O O Hf Hf Hf O O Hf O O Hf Hf Hf Hf Hf Hf Hf O O O Hf Hf Hf O O O O O O Hf O O O Lu Ge Ge O O O Ge O O Lu O O O Ge O O Lu O Lu Lu O Ge O O O Ge O O O O Lu", "tags": "010010001011001101110100101100110100100110001000000100100001011101101111112212221112112212212112212111222112122222112122222121222111111121111212111111111111111111111111111111111", "positions_angstrom": [[7.891, 5.193, 6.23], [9.268, 2.22, 10.473], [6.822, 0.282, 7.96], [1.609, 0.13, 7.91], [1.962, 1.474, 10.209], [0.536, 1.276, 5.789], [8.693, 3.921, 6.894], [8.406, 7.182, 7.931], [3.65, 9.108, 11.781], [0.491, 7.145, 7.824], [8.664, 4.983, 9.89], [7.876, 1.718, 9.757], [2.058, 3.404, 5.28], [9.74, 7.282, 8.87], [9.875, 6.054, 9.883], [6.741, 8.488, 9.809], [4.563, 2.6, 8.169], [2.66, 7.965, 11.265], [2.25, 5.054, 11.293], [7.331, 5.825, 10.203], [5.439, 8.671, 7.663], [10.026, 8.451, 11.43], [3.94, 5.146, 5.141], [1.858, 6.798, 5.551], [2.566, 5.221, 9.678], [4.308, 0.776, 5.84], [5.672, 6.728, 13.58], [1.169, 8.576, 11.64], [6.03, 9.64, 8.814], [7.02, 7.79, 5.757], [2.619, 7.193, 16.57], [3.839, 1.153, 11.852], [7.302, 1.797, 8.226], [9.779, 8.579, 9.821], [4.41, 7.724, 5.396], [0.564, 7.515, 6.227], [6.259, 7.02, 10.415], [9.622, 7.086, 5.599], [4.414, 2.258, 5.091], [3.233, 2.295, 10.904], [9.545, 9.795, 12.152], [1.221, 1.483, 8.713], [6.127, 2.892, 8.266], [3.434, 6.524, 5.877], [7.952, 10.021, 14.819], [3.928, 3.719, 7.214], [5.436, 10.142, 5.483], [4.317, 1.161, 7.432], [8.194, 6.815, 6.351], [3.628, 3.622, 5.625], [8.135, 2.38, 6.942], [2.893, 6.477, 11.869], [0.884, 2.815, 6.209], [3.536, 6.479, 7.487], [10.207, 1.729, 9.184], [1.424, 10.497, 6.288], [8.848, 4.271, 8.455], [2.868, 0.084, 5.552], [5.616, 8.594, 6.046], [8.903, 3.775, 10.892], [0.703, 9.109, 5.97], [6.04, 7.306, 12.01], [0.781, 4.96, 11.846], [4.971, 10.348, 9.827], [10.112, 3.799, 6.121], [4.098, 2.723, 9.661], [3.436, 6.465, 9.076], [1.507, 2.741, 7.726], [4.936, 6.466, 9.687], [9.225, 7.33, 12.251], [4.716, 10.312, 11.461], [2.734, 7.831, 9.648], [4.212, 7.213, 14.113], [6.408, 10.355, 16.862], [9.718, 0.586, 22.903], [7.971, 9.97, 22.616], [9.716, 0.738, 20.788], [6.219, 9.648, 24.428], [7.969, 7.246, 22.424], [7.966, 1.996, 22.417], [9.571, 4.706, 19.188], [6.206, 6.133, 20.642], [2.337, 10.167, 16.813], [4.468, 8.5, 24.006], [9.656, 6.081, 20.792], [7.583, 3.65, 19.185], [0.967, 8.502, 24.009], [0.967, 4.723, 22.619], [4.404, 0.9, 18.768], [4.467, 9.971, 22.614], [7.967, 3.247, 24.003], [4.591, 8.885, 18.669], [7.968, 4.721, 22.617], [0.681, 8.402, 18.452], [7.916, 7.46, 20.304], [2.719, 1.955, 24.373], [2.722, 7.206, 24.381], [2.473, 3.259, 20.229], [6.218, 5.835, 22.908], [2.744, 0.78, 20.76], [9.709, 9.915, 19.048], [8.02, 0.689, 18.92], [4.465, 4.723, 22.618], [6.214, 7.207, 24.376], [6.217, 1.955, 24.371], [3.474, 1.998, 15.461], [6.259, 8.762, 20.546], [4.464, 7.247, 22.421], [2.841, 6.134, 20.788], [4.465, 1.996, 22.417], [9.714, 1.954, 24.376], [0.967, 9.972, 22.616], [2.717, 0.586, 22.902], [0.964, 7.249, 22.427], [1.539, 0.102, 14.244], [8.153, 2.11, 20.308], [7.969, 8.499, 24.007], [2.942, 4.88, 19.105], [2.716, 9.648, 24.429], [0.964, 1.999, 22.419], [4.466, 3.247, 24.003], [9.719, 9.646, 24.432], [9.715, 7.204, 24.385], [0.933, 7.307, 20.242], [9.717, 5.837, 22.911], [0.866, 2.026, 20.302], [0.966, 3.25, 24.005], [6.219, 0.584, 22.901], [2.716, 5.838, 22.91], [6.195, 10.175, 19.004], [9.693, 8.543, 20.512], [9.81, 3.36, 20.742], [6.197, 1.153, 20.667], [6.224, 5.041, 18.515], [4.523, 7.523, 20.248], [4.3, 2.135, 20.335], [6.217, 4.396, 24.431], [2.635, 8.556, 20.263], [1.008, 0.475, 19.005], [4.847, 3.817, 19.465], [4.508, 6.202, 18.651], [9.717, 4.395, 24.433], [2.838, 10.035, 18.884], [2.716, 4.396, 24.433], [5.908, 5.162, 13.594], [7.846, 8.705, 18.518], [6.794, 3.976, 15.023], [2.871, 6.486, 15.019], [9.877, 1.67, 16.978], [5.307, 3.985, 16.652], [6.314, 1.965, 14.596], [8.056, 6.088, 18.833], [8.862, 5.765, 16.229], [2.601, 3.841, 17.471], [0.993, 5.609, 19.1], [7.461, 8.449, 16.342], [7.106, 5.781, 16.561], [2.927, 3.624, 11.733], [6.752, 7.655, 14.393], [3.646, 3.619, 16.133], [9.835, 10.371, 16.984], [9.383, 7.451, 16.015], [0.919, 8.44, 16.343], [9.998, 1.759, 11.798], [0.91, 0.381, 12.32], [7.582, 9.08, 12.98], [10.044, 2.5, 18.552], [7.154, 0.898, 15.623], [8.328, 2.126, 16.246], [3.117, 4.749, 14.873], [6.055, 10.226, 12.264], [2.066, 0.981, 15.664], [8.812, 4.964, 14.635], [9.815, 4.735, 17.176], [0.738, 2.097, 15.976], [1.271, 6.947, 14.353], [10.274, 5.853, 13.386]]}, "run_times": ["melt and quench of 2 cells with the learned potential PET-MAD, 64 runs (177 atoms): 4,263 to 6,006 s each on 4 vCPUs (AMD EPYC).", "r²SCAN relaxation, 127 runs (177 atoms): 154 to 1,325 s each on 16 vCPUs (AMD EPYC, Intel Xeon).", "HSE06 single point, 4 runs (177 atoms): 616 to 988 s each on 16 vCPUs (AMD EPYC, Intel Xeon).", "r²SCAN relaxation (177 atoms): 655 s on 16 vCPUs (Intel Xeon)."]}